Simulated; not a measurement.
{"formula": "NiIr4Ga5", "space_group": "P4/mmm", "property": "plasma frequency and Fermi velocity", "method": {"name": "r²SCAN", "program": "The DFT code and BoltzTraP2 26.3.1", "known_error": "In our tests on 28 metals, its plasma frequencies missed the measured ones by 13% in the median and were mostly too high, most of all in the magnets Fe and FeSn, at 1.7 and 2.6 times the measured."}, "notes": ["BoltzTraP2 interpolated the bands from 952 irreducible k-points. The sums over the Fermi surface are at 300 K, without spin–orbit coupling. The plasma frequency is Drude's, unscreened. All electrons are taken to have one mean free path λ, which isn't calculated. Correlations that make electrons heavier are left out."], "structure": {"cell": {"a": 2.987, "c": 15.108}, "sites": [["Ni", "1a", 0, 0, 0], ["Ir", "2g", 0, 0, 0.1945], ["Ir", "2g", 0, 0, 0.3986], ["Ga", "1d", 0.5, 0.5, 0.5], ["Ga", "2h", 0.5, 0.5, 0.0896], ["Ga", "2h", 0.5, 0.5, 0.2953]], "relaxed_in": "r²SCAN", "starting_structure": "a calculated one from the Alexandria database"}, "values": {"plasma_frequency_eV": 4.04, "rms_fermi_velocity_1e5_m_per_s": 4.77, "resistivity_times_mean_free_path_1e-16_ohm_m2": 17.5, "lowest_plasma_frequency_eV": 3.69, "highest_plasma_frequency_eV": 4.2, "resistivity_times_mean_free_path_along_best_axis_1e-16_ohm_m2": 16.3, "resistivity_times_mean_free_path_along_worst_axis_1e-16_ohm_m2": 20.4}, "ground_state": {"method": "r²SCAN", "program": "dft", "energy_above_hull_meV_per_atom": 26, "magnetic_order": "none"}, "notes_on_the_results": {"notes": ["The plasma frequency is 4.20 eV in the ab plane and 3.69 along c, with a root mean square of 4.04. On their own k-mesh, these sums have 0.37 states per eV and atom at the Fermi level.", "The resistivity times λ is 16.3 × 10⁻¹⁶ Ω m² in the ab plane and 20.4 along c, with a harmonic mean of 17.5."]}, "run_times": {"this_property": ["r²SCAN single point with band energies (10 atoms, 324 k-points, bands at 70 k-points): 17 s on 4 vCPUs (AMD EPYC).", "r²SCAN single point with band energies, 6 runs (10 atoms, 324 k-points): from 9 s (bands at 156 k-points) to 17 s (bands at 952 k-points) on 16 vCPUs (AMD EPYC), summing to 86 s.", "BoltzTraP2, band interpolation and Boltzmann transport, 4 runs (10 atoms, 9 bands): from 10 s (70 irreducible k-points) to 14 s (952 irreducible k-points) on 4 vCPUs (Intel Xeon), summing to 46 s.", "Together these used 27 vCPU-minutes."]}}